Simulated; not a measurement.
{"formula": "Ba2NiF6", "space_group": "I4/mmm", "property": "magnetic ordering temperature, exchange couplings and magnons", "method": {"name": "r²SCAN+U (U = 2.4 eV on Ni) fit to collinear orders' energies, with a classical Monte Carlo", "program": "The DFT code and UppASD 6.0.2", "known_error": "On oxides and fluorides with a U it was mostly too low, and came within a quarter of the measured ordering temperature for 7 of 9 in our first test but only 1 of 11 in a second, where it gave 0.1 to 2 times the measured one, and it was far too high for a ferromagnetic iodide."}, "notes": ["The couplings are from the energies of collinear orders, with the relaxed crystal held. 14 runs were made, in cells of up to 36 atoms. The k-meshes have 16 to 36 points.", "The Curie–Weiss temperature is much rougher than an ordering temperature, and can have the wrong sign where couplings compete.", "A coupling's neighbours are the number of such pairs that an atom of its first site has, on average.", "With the same couplings, quantum spins S would have mean-field and Curie–Weiss temperatures (S + 1)/S times as large as these classical ones.", "With a U the couplings and magnons may still be too strong. Classical spins order too low, which can hide that in the temperature.", "The remaining notes are on the crystal's structure and ground state.", "A real form can lie above another if it is made at high pressure or temperature. DFT can also misrank two forms, as r²SCAN puts rutile above anatase, and hcp Co above bcc.", "In our tests on five chlorides and bromides, the gap in r²SCAN with a U was up to 1.5 eV too narrow. We have tested no fluoride, whose gap may be several eV too narrow.", "r²SCAN+U can choose the wrong magnetic order, or give one to a crystal that really has none."], "caution": "Some of these results are doubtful; see the notes after them.", "structure": {"cell": {"a": 4.073, "c": 16.155}, "sites": [["Ba", "4e", 0, 0, 0.3499], ["Ni", "2a", 0, 0, 0], ["F", "4c", 0, 0.5, 0], ["F", "4d", 0, 0.5, 0.25], ["F", "4e", 0, 0, 0.1201]], "relaxed_in": "r²SCAN+U (U = 2.4 eV on Ni)", "starting_structure": "a calculated one from the Materials Project"}, "values": {"neel_temperature_K": 76, "mean_field_temperature_K": 187, "curie_weiss_temperature_K": -193, "model_keeps_the_order": true, "magnon_bandwidth_meV": 48, "fastest_magnon_speed_km_per_s": 21, "mean_spins_with_what_they_induce_μB": {"Ni": 2.0}, "chief_couplings": [{"pair": "Ni–Ni", "distance_Å": 4.07, "neighbours": 4, "spins": "opposed", "J_meV": -12.3}, {"pair": "Ni–Ni", "distance_Å": 5.76, "neighbours": 4, "spins": "parallel", "J_meV": -0.11}, {"pair": "Ni–Ni", "distance_Å": 8.15, "neighbours": 4, "spins": "parallel", "J_meV": -0.06}]}, "measured": ["Measured: Néel temperature 93 K."], "ground_state": {"method": "r²SCAN+U", "program": "dft", "energy_above_hull_meV_per_atom": 6, "magnetic_order": "antiferromagnetic"}, "notes_on_the_results": {"notes": ["They are fitted to E = −Σ J e·e over pairs of unit vectors, so a positive J favours parallel spins. There are 4 couplings, out to 8.6 Å, which take in those of longer bonds. Of the couplings, 1 is too small to tell from none, and taken as none. The fit misses the energies by 0.00 meV per spin, where those energies span 49 meV per spin.", "All of one atom's couplings add up to: Ni +48.5 meV. In such a sum each counts as positive where it favours this order. In the model, parallel spins lie 49 meV per spin above this order, with the structure held.", "In the model this order is stable against every small turn, so no spiral, canting or other order lies lower.", "In one direction its order has next to no stiffness, since its layers or chains are hardly coupled or since couplings cancel, and a lone layer or chain of such spins never quite orders. So the Monte Carlo's figure is only an estimate: the temperature at which the order spreads across the finite sample that was simulated, or across one of its layers. Whether and where the real crystal orders would depend on its anisotropy and on quantum fluctuations, which are left out.", "The magnons are from linear spin-wave theory without anisotropy. The long waves' speed in the slowest direction couldn't be settled.", "The remaining notes are on the crystal's structure and ground state.", "The crystal lies 6 meV per atom above another structure of this formula, one from our own calculations in space group P-3m1."]}, "run_times": {"this_property": ["r²SCAN+U single point, 8 runs (spin-polarised): from 15 s (18 atoms, 32 k-points) to 72 s (36 atoms, 16 k-points) on 4 vCPUs (AMD EPYC), summing to 4.6 min.", "r²SCAN+U single point, 6 runs (36 atoms, 24 k-points, spin-polarised): 19 to 33 s each on 16 vCPUs (AMD EPYC), summing to 2.6 min.", "UppASD, classical Heisenberg Monte Carlo temperature scan with the model's ground state and spin waves (2 spins and 12 couplings per cell, supercells of some thousands of spins): 42 s on 16 vCPUs (AMD EPYC).", "Together these used 71 vCPU-minutes."]}}